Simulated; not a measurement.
{"molecule": "Nb(SiMe3)Cl4", "what": "The cross section and rate for the ionisation of tetrachloro(trimethylsilyl)niobium by electrons, with its polarisability, in the gas", "formula": "C3H9Cl4NbSi", "ligands": {"SiMe3": "trimethylsilyl"}, "about": "Each species is calculated as one molecule in vacuum, in its lowest form found. Molecules are chosen to fill series, and some have never been made.", "series": ["The ions of NbCl4X, in the gas"], "method": {"structure": "The lowest form found of the neutral, a singlet, from starts that the learned potential OrbMol-v2 proposed. It was relaxed in ωB97X-D3(BJ), in PySCF.", "cross_section": "The binary-encounter-Bethe (BEB) model of Kim and Rudd (Phys. Rev. A 50, 3954), a formula with no fitted constant, on the binding and kinetic energies of Hartree–Fock orbitals from PySCF 2.15.1. Those are in def2-TZVP. The level with the largest share (96%) of the orbital that ωB97X-D3(BJ)'s ion lacks is moved to ωB97M-V's vertical ionisation energy, as is any that lies above that, and the others keep Hartree–Fock's energies, which are often too deep. The rates depend strongly on those levels, so they're rougher than the peak. It's the total over all the ions that a collision gives, but leaves out excitation followed by autoionisation. Orbitals of like energies are listed together. Atoms beyond Ne have that basis uncontracted, and SBKJC core potentials, after Huo and Kim (Chem. Phys. Lett. 319, 576). Ionisation from those cores is left out.", "on_G₀W₀'s_levels": "The same sum, on ωB97X-D3(BJ)'s orbitals in that basis, with their binding energies from PySCF's G₀W₀ (density-fitted, by analytic continuation), and with no level moved. Each estimates a band of the photoelectron spectrum, without spin–orbit coupling, though beyond about 20 eV a real band often breaks up into satellites. Levels that DFT puts deeper than 40 eV only keep DFT's energies, and are marked so. A level's make-up is Löwdin's, in the free atoms' orbitals.", "dipole_and_polarisability": "ωB97M-V without its VV10 term, in PySCF, with all electrons in x2c-TZVPPall and diffuse functions. The polarisability is the electronic part alone, from the dipole in small static fields."}, "checks_against_measurements": ["On 1 measured peak cross section of a transition metal's compound, BEB on Hartree–Fock's levels is off by 0.30 Å² (2.0%), but that is too few to judge. BEB on G₀W₀'s levels is off by 9.7%.", "The rates, and the cross sections away from the peak, aren't checked.", "On 23 measured first photoelectron bands of transition metals' compounds (mostly closed shells), G₀W₀ is off by a mean of 0.25 eV (2.6%) and at most 0.7 eV, which passes the limit of 5% that was set beforehand. Their deeper levels aren't checked.", "On 16 measured polarisabilities (of hydrides, halides, three metallocenes and OsO4), ωB97M-V is off by a mean of 0.31 Å³ (3.6%), which passes the limit of 6% that was set beforehand, as do its trends. It had no case like this one, so this counts as unchecked."], "vertical_ionisation_energy_eV": {"ωB97M-V": 8.85, "PBE0-D3(BJ)": 8.61, "r²SCAN-D4": 8.43, "B2GP-PLYP-D3(BJ)": 8.72}, "Hartree–Fock_orbitals_[binding_eV,kinetic_eV,electrons]": [[10.1, 32.4, 2, "moved to the ionisation energy"], [12.1, 26.8, 4], [12.5, 26.1, 6], [12.9, 24.8, 2], [13.5, 22.9, 4], [13.7, 25.9, 2], [13.9, 23.2, 2], [14.4, 27.3, 2], [14.6, 21.9, 2], [15.0, 26.0, 4], [15.4, 25.6, 6], [15.9, 23.5, 4], [16.2, 22.6, 2], [17.8, 19.6, 2], [25.6, 33.1, 4], [26.8, 28.2, 2], [29.4, 16.3, 6], [30.0, 14.6, 2], [49.4, 45.4, 6], [79.0, 31.1, 2], [305.3, 435.9, 6]], "BEB_cross_section_Å²": {"10 eV": 0.203, "12 eV": 0.559, "15 eV": 2.84, "20 eV": 9.56, "30 eV": 18.7, "50 eV": 26.0, "70 eV": 27.4, "100 eV": 26.5, "200 eV": 20.7, "500 eV": 12.0, "1000 eV": 7.2}, "its_peak": {"eV": 72, "Å²": 27.4}, "BEB_rate_coefficient_for_Maxwellian_electrons_m³_per_s": {"kT = 2 eV": {"value": 5.1e-16, "with_the_methods'_highest_and_lowest_ionisation_energies": [5.1e-16, 5.9e-16]}, "kT = 3 eV": {"value": 4.5e-15, "with_the_methods'_highest_and_lowest_ionisation_energies": [4.5e-15, 4.9e-15]}, "kT = 5 eV": {"value": 3.3e-14, "with_the_methods'_highest_and_lowest_ionisation_energies": [3.3e-14, 3.4e-14]}, "kT = 10 eV": {"value": 1.8e-13, "with_the_methods'_highest_and_lowest_ionisation_energies": [1.8e-13, 1.9e-13]}}, "on_G₀W₀'s_levels": {"G₀W₀_levels_[binding_eV,kinetic_eV,electrons,make-up]": [[9.0, 32.3, 2, "34% Nb 4d, 24% Cl 3p"], [11.0, 28.8, 2, "54% C 2p, 22% Cl 3p"], [11.2, 26.4, 2, "82% Cl 3p"], [11.4, 27.8, 2, "51% C 2p, 25% Cl 3p"], [11.5, 25.7, 4, "88% Cl 3p"], [11.8, 25.2, 2, "77% Cl 3p"], [12.5, 24.0, 6, "89% Cl 3p"], [12.8, 25.1, 2, "59% Cl 3p"], [13.2, 28.1, 2, "75% Cl 3p"], [13.5, 23.6, 2, "55% Cl 3p"], [13.9, 26.1, 4, "46% C 2p, 30% H 1s"], [14.0, 26.5, 4, "57% Cl 3p"], [14.1, 24.6, 2, "43% C 2p, 26% H 1s"], [14.6, 23.6, 4, "49% C 2p, 28% H 1s"], [15.0, 22.6, 2, "52% C 2p, 28% H 1s"], [15.9, 19.8, 2, "47% C 2p, 27% Si 3s"], [22.3, 33.9, 4, "52% C 2s, 37% H 1s"], [23.2, 28.2, 2, "48% C 2s, 32% H 1s"], [24.6, 16.4, 6, "92% Cl 3s"], [25.1, 14.7, 2, "82% Cl 3s"], [44.1, 45.2, 6, "97% Nb 4p", "DFT's"], [69.4, 31.2, 2, "97% Nb 4s", "DFT's"], [279.3, 435.5, 6, "99% C 1s", "DFT's"]], "BEB_cross_section_Å²": {"10 eV": 0.172, "12 eV": 0.908, "15 eV": 4.78, "20 eV": 12.8, "30 eV": 23.1, "50 eV": 30.7, "70 eV": 31.9, "100 eV": 30.4, "200 eV": 23.4, "500 eV": 13.4, "1000 eV": 8.02}, "its_peak": {"eV": 68, "Å²": 31.9}, "BEB_rate_coefficient_for_Maxwellian_electrons_m³_per_s": {"kT = 2 eV": 7.4e-16, "kT = 3 eV": 6.5e-15, "kT = 5 eV": 4.4e-14, "kT = 10 eV": 2.3e-13}, "agreement": "Its first level, at 8.99 eV, is 2% above ωB97M-V's vertical ionisation energy. Its peak is 16% above that on Hartree–Fock's levels, and its rate at kT = 3 eV is 43% above theirs."}, "in_ωB97M-V": {"dipole_moment_D": 2.24, "mean_polarisability_Å³": 25.3}, "atoms_in_ωB97X-D3(BJ)_Å": "Nb 0.000 0.000 0.000; C -2.666 -2.312 0.248; Si -2.462 -0.677 -0.644; C -2.782 -0.939 -2.467; C -3.650 0.649 -0.061; H -1.911 -3.042 -0.085; H -3.659 -2.726 0.004; H -2.589 -2.205 1.339; H -2.192 -1.770 -2.878; H -2.563 -0.038 -3.058; H -3.852 -1.178 -2.593; H -3.726 0.698 1.033; H -3.346 1.642 -0.428; H -4.648 0.433 -0.477; Cl 0.498 2.193 -0.255; Cl -1.120 0.273 1.993; Cl 1.285 -1.699 0.790; Cl 0.344 -0.558 -2.197", "run_times": ["ωB97X-D3(BJ) relaxations of a neutral species, with its vibrations, and its single points in four functionals and with spin–orbit coupling, and its ions at that structure, its Hartree–Fock orbitals and its dipole in small fields, in PySCF (18 atoms): 1,373 s on 16 vCPUs (AMD EPYC).", "ωB97X-D3(BJ) single points of a neutral and its cation, with the neutral's Hartree–Fock orbitals and G0W0 levels, in PySCF (18 atoms): 317 s on 16 vCPUs (AMD EPYC)."]}